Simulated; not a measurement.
{"formula": "BaVN3", "space_group": "P2_1/m", "property": "electric field gradients and quadrupole couplings", "method": {"name": "r²SCAN", "program": "dft", "known_error": "In our tests on 74 crystals, 83 quadrupole couplings of various elements lay typically 10% from the measured ones, and within 25% four times in five, though small ones can be far off."}, "notes": ["The gradients are for atoms at rest. Vzz is the tensor's principal value of largest size. A coupling is the size of eQVzz/h, for the isotope's tabulated quadrupole moment Q (Stone, IAEA, INDC(NDS)-0833, 2021). A site's number counts its element's sites in the structure's order."], "caution": "Some of these results are doubtful; see the notes after them.", "structure": {"cell": {"a": 4.131, "b": 5.817, "c": 6.45, "beta": 101.64}, "sites": [["Ba", "2e", 0.3925, 0.25, 0.7208], ["V", "2e", 0.08, 0.25, 0.1726], ["N", "2a", 0, 0, 0], ["N", "2e", 0.4914, 0.25, 0.3094], ["N", "2e", 0.8155, 0.25, 0.3792]], "relaxed_in": "r²SCAN", "starting_structure": "a calculated one from the Alexandria database"}, "values": {"sites": {"Ba": {"Vzz_1e21_V_per_m2": 2.16, "asymmetry": 0.42, "isotope": "137Ba", "quadrupole_coupling_size_MHz": 12.3, "highest_NQR_line_MHz": 6.33}, "V": {"Vzz_1e21_V_per_m2": -0.9, "asymmetry": 0.54, "Vzz_axis": "along b", "isotope": "51V", "quadrupole_coupling_size_MHz": 1.14, "highest_NQR_line_MHz": 0.236}, "N1": {"Vzz_1e21_V_per_m2": -2.51, "asymmetry": 0.3, "isotope": "14N", "quadrupole_coupling_size_MHz": 1.24, "highest_NQR_line_MHz": 1.02}, "N2": {"Vzz_1e21_V_per_m2": 3.14, "asymmetry": 0.32, "isotope": "14N", "quadrupole_coupling_size_MHz": 1.55, "highest_NQR_line_MHz": 1.29}, "N3": {"Vzz_1e21_V_per_m2": 5.55, "asymmetry": 0.45, "isotope": "14N", "quadrupole_coupling_size_MHz": 2.74, "highest_NQR_line_MHz": 2.37}}}, "ground_state": {"method": "r²SCAN", "program": "dft", "energy_above_hull_meV_per_atom": 28, "magnetic_order": "none"}, "notes_on_the_results": {"notes": ["By Löwdin's projections, V's d orbitals hold 3.59 electrons, and dxy + dx²−y² − (dxz + dyz)/2 − dz² is +0.02, with z along the axis of Vzz. These counts move charge from anions to cations, so they compare only between sites with like neighbours, and to about 0.03 electron. A positive imbalance makes Vzz more positive, but uneven p orbitals, which aren't counted, often outweigh it.", "At Ba, N1, N2 and N3, a coarser mesh of k-points may change the gradient by up to a quarter, or by 0.04 × 10²¹ V/m² where it is small.", "The remaining notes are on the crystal's structure and ground state.", "The ground state's bands, in r²SCAN, touch or overlap only slightly, and that functional can close a real gap."]}, "run_times": {"this_property": ["r²SCAN single point with electric field gradients, 2 runs (10 atoms): 14 s (1,260 k-points) and 32 s (2,520 k-points) on 16 vCPUs (AMD EPYC).", "r²SCAN single point (10 atoms, 576 k-points): 16 s on 16 vCPUs (AMD EPYC).", "Together these used 17 vCPU-minutes."]}}